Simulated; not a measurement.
{"film": "amorphous La₂O₃", "gas": "N₂", "method": "Plane-wave PAW DFT in VASP 6.6.1, at Γ, in fixed periodic cells with one neutral molecule or atom of the gas. The learned potential PET-MAD-S 1.6, with D3, proposed the sites and paths, and chose the optimiser's steps. Any structure here was then relaxed on r²SCAN+rVV10's own forces, with a cutoff of 400 eV and VASP's standard PAW datasets for most non-metals. Those settings also gave the vibrations, and leave multiple bonds such as N₂'s about 1% too long. Energies are single points at those structures, with more accurate datasets and a cutoff of 600 eV, in r²SCAN+rVV10, rev-vdW-DF2, PBE0-D3(BJ) and r²SCAN. The last lacks long-range dispersion, and any of them may prefer another site or path than the first's. Spin is assumed to be absent. Energies have no zero-point or thermal term, unless they say so.", "cells": "The film is modelled by 6 periodic cells, with no surface, which were chosen from 9 for a low energy and a wide gap. First the learned potential PET-MAD-S 1.6 quenched them from the melt at a median of about 400 K/ps, with springs to keep hot anions from pairing. r²SCAN, in an earlier build of our DFT code, then aged each by keeping whichever of over 100 local disturbances lowered it, and r²SCAN+rVV10 relaxed it to zero stress. This case tried 5 of them, with their atoms relaxed again in VASP.", "check_against_measurements": "This case has no verdict of its own. r²SCAN+rVV10's medians, with zero-point energy, were compared with measurements by marks that were set beforehand. Plain, melt-quenched amorphous SiO₂ passes, against silica glass. For He, Ne, H₂, O₂, Ar and N₂ the barriers to diffusion are off by 0.11 eV (14%) on average, and the permeabilities, at 200 to 1,000 °C, by a factor of 5. With Kr too, the permeabilities' activation energies are off by 0.16 eV (19%). Ar's barriers are too high, and O₂'s and N₂'s too low. SiO₂ of ordinary density that was built by bond switching is too open: its permeabilities are about 30 times too high, and their activation energies just miss their mark of 25%. A looser set of four barriers to diffusion, whose real films may differ from these cells, is off by 44%, and misses its mark of 35%. He's in amorphous ZrSiO₄ is within 1%, and water's is too low by under 10% in SiO₂ and by about a quarter in porous SiCOH, but H₂'s in hydrogenated carbon is six times too high. Against membranes that probably have pores or defects, with no mark, the activation energies of He and H₂ in SiC:H are six to eight times too high, and in the most methylated SiCOH, He's is about 20% too high and CO₂'s a third of the measured one. So a deposited film may pass a gas far more easily than these cells do.", "known_errors": "These are of the barrier to permeation in r²SCAN+rVV10, with percentages of the values' mean size. A case's cells scatter by 0.42 eV (37%) on average, as a standard deviation, so a median of five is itself rough. In cells of 22 films, nearly all of light elements, eight k-points or single points in a second code (our DFT code) each moved it by under 0.01 eV (under 1%) on average. Relaxing at the final settings moved it by 0.02 eV (1%), mostly through one cell that fell by a fifth. In the learned potential, eight copies of the cell with one molecule lowered it by 0.04 eV (3%) on average, and by up to 0.12 eV, in the 20 that converged. A harder search from another seed gave the same value, to 0.03 eV, in 24 of 28 cells, a lower one in two, a higher one in one, and no path in one. ", "film_alone": {"atoms_in_a_cell": {"La": 42, "O": 63}, "density_g_per_cm3": 6.2, "median_gap_at_Γ_eV": {"r²SCAN+rVV10": 3.69, "rev-vdW-DF2": 3.25, "PBE0-D3(BJ)": 5.51, "r²SCAN": 3.78}}, "definitions": "A cell's path is the lowest that was found on which the gas can go on without end, in any one direction, through the periodic film. A window is a narrow place between two voids, and a top is a maximum of the energy along a path. The barrier to permeation is the highest top's energy minus the free gas's, and is negative where the whole path lies below that. The barrier to diffusion is that top's energy minus the cell's lowest site's, for a gas that has come to equilibrium among the sites. The gas has to stay whole, with no new covalent bond, though it may bind to a metal's ion, and H₂O, NH₃, HF and H₂ to any cation. Nothing here includes pinholes, cracks, grain boundaries, pores wider than a cell or transport after a reaction, any of which can carry far more in a real film. The potential searched the windows, dropping any hop in which the gas reacts, and it alone shows that a path joins up. DFT converged those of its tops that could be the highest, and their rivals, and then relaxed to both sides of the highest. A ring is a loop of the film's bonds at that top. The gas is followed in straight lines from the top to the minima on both sides, and may cross the smallest ring well before or after the top, which counts only if that ring is still whole. A larger ring is also named if one was found around the gas at the top. A top's lowest vibration is taken for the one along the path, and is left out. The gas's vibrations are harmonic, with the film held. One whose force constant is negative or under 0.05 eV/Å² is listed as soft, and is raised to that wherever it's used. The film's strain energy is that of its atoms as they stand, with the gas taken away, minus the relaxed film's. Two of the film's atoms count as bonded up to 0.33 Å beyond their covalent radii's sum, but not a metal to a metal, Si or Ge, nor two cations that only share an edge. A bond is listed as broken or made only if their distance also changes by more than 0.5 Å.", "cells_with_a_value": 5, "doubts": ["Some of these results are doubtful; see the notes after them."], "median_barrier_to_permeation_eV": {"r²SCAN+rVV10": 2.32, "rev-vdW-DF2": 2.31, "PBE0-D3(BJ)": 2.45, "r²SCAN": 2.62}, "methods_with_dispersion_agree_on_that": {"on_the_sign": true, "spread_eV": 0.14, "as_a_percent_of_r²SCAN+rVV10's": 6}, "median_barrier_to_diffusion_eV": {"r²SCAN+rVV10": 1.98, "rev-vdW-DF2": 1.96, "PBE0-D3(BJ)": 2.0, "r²SCAN": 2.02}, "r²SCAN+rVV10's_medians_with_the_gas's_zero-point_energy_eV": {"permeation": 2.38, "diffusion": 1.99}, "rough_permeability": {"about": "By transition-state theory at each cell's highest top alone: (kT/h) × (q_top/q_gas) × exp(−E/kT) × L²/(3V) ÷ RT. E is the barrier to permeation with no zero-point energy, L the path's repeat and V the cell's volume. q_top is the partition function of the gas's vibrations there, less the lowest, and q_gas the free ideal gas's in a unit volume, both from the bottoms of their wells. Every method takes r²SCAN+rVV10's vibrations. For a dilute gas, the flux through a film is this times the difference in pressure, divided by the thickness. It leaves out other paths and tops, tunnelling, the film's own motion and any change in the film on heating. It's therefore uncertain by a power of ten at best, and by many where the barrier is high, the film is cold or the cells differ.", "median_log10_of_mol_per_m_s_Pa": {"25 °C": {"r²SCAN+rVV10": -55.9, "rev-vdW-DF2": -55.8, "PBE0-D3(BJ)": -57.8, "r²SCAN": -61.0}, "200 °C": {"r²SCAN+rVV10": -41.1, "rev-vdW-DF2": -41.0, "PBE0-D3(BJ)": -42.3, "r²SCAN": -44.3}, "400 °C": {"r²SCAN+rVV10": -33.6, "rev-vdW-DF2": -33.5, "PBE0-D3(BJ)": -34.4, "r²SCAN": -35.8}}, "r²SCAN+rVV10's_in_each_cell": {"25 °C": [-57.1, -53.6, -59.6, -54.8, -55.9], "200 °C": [-41.7, -39.5, -43.4, -40.2, -41.1], "400 °C": [-33.8, -32.3, -35.1, -32.8, -33.6]}}, "by_cell": {"cell 1": {"search": "The potential tried 70 windows and relaxed 207 hops among 131 sites, in 83,194 force calls. The path repeats after 12.4 Å. DFT was run at 3 of its 12 tops, and at 1 of rival paths.", "highest_top": {"energy_above_the_free_gas_eV": {"r²SCAN+rVV10": 2.42, "rev-vdW-DF2": 2.4, "PBE0-D3(BJ)": 2.67, "r²SCAN": 2.75}, "r²SCAN+rVV10": {"it_is": "a structure that was relaxed across the path, where the energy was still rising", "zero-point_energy_above_the_free_gas's_eV": 0.05, "gas's_wavenumbers_per_cm": [150, 230, 270, 370, 2340], "gas's_bonds_Å": [1.123], "nearest_contacts_Å": "N···O 2.34, N···O 2.65, N···La 2.66, N···La 2.67, N···O 2.79, N···O 2.79", "gas's_Bader_charge": -0.22, "from_its_centre_to_the_untouched_film's_nearest_atom_Å": 0.9, "film's_largest_move_Å": "O 1.79", "film's_strain_energy_eV": 1.96, "part_of_that_which_stays_once_the_film_is_relaxed_without_the_gas_eV": 0.3, "film's_bonds_changed": {"broken": {"La–O": 13}, "made": {"La–O": 13}}, "gas's_atoms_from_its_centre_Å": "N 0.26 0.29 -0.40; N -0.26 -0.29 0.40", "film's_atoms_within_4_Å_of_that_centre": "O 1.04 -0.76 2.28; O -1.58 0.68 -2.26; La -2.60 1.22 -0.32; La 2.91 -0.05 -0.50; O -1.65 1.68 1.80; La -0.86 -2.12 2.24; O -0.43 -3.17 0.10; La 0.55 1.47 2.84; O -3.11 -0.88 0.52; O 2.08 2.06 -1.57; O 2.32 -2.37 -0.33; O 2.73 1.47 1.39; La 0.45 1.00 -3.22; O 1.88 -0.80 -2.72; La 0.82 -3.09 -2.13; O 0.63 3.48 1.73"}}, "barrier_to_diffusion_eV": {"r²SCAN+rVV10": 1.98, "rev-vdW-DF2": 1.96, "PBE0-D3(BJ)": 2.25, "r²SCAN": 2.02}, "the_step_across_that_top_in_r²SCAN+rVV10": {"gas's_move_Å": 0.0, "film's_largest_move_Å": 0.6}}, "cell 2": {"search": "The potential tried 70 windows and relaxed 169 hops among 121 sites, in 77,784 force calls. The path repeats after 11.9 Å. DFT was run at 12 of its 27 tops, and at 4 of rival paths.", "highest_top": {"energy_above_the_free_gas_eV": {"r²SCAN+rVV10": 2.21, "rev-vdW-DF2": 2.19, "PBE0-D3(BJ)": 2.45, "r²SCAN": 2.55}, "r²SCAN+rVV10": {"it_is": "the highest of a few structures that were relaxed across the path, as no saddle converged near the proposed one", "zero-point_energy_above_the_free_gas's_eV": 0.05, "gas's_wavenumbers_per_cm": [190, 240, 260, 380, 2190], "gas's_bonds_Å": [1.137], "nearest_contacts_Å": "N···O 2.19, N···La 2.69, N···O 2.76, N···La 2.76, N···La 2.87, N···La 2.92", "gas's_Bader_charge": -0.34, "from_its_centre_to_the_untouched_film's_nearest_atom_Å": 1.88, "film's_largest_move_Å": "O 2.19", "film's_strain_energy_eV": 1.94, "part_of_that_which_stays_once_the_film_is_relaxed_without_the_gas_eV": 0.77, "film's_bonds_changed": {"broken": {"La–O": 13}, "made": {"La–O": 9}}, "gas's_atoms_from_its_centre_Å": "N 0.23 -0.02 -0.52; N -0.23 0.02 0.52", "film's_atoms_within_4_Å_of_that_centre": "O -1.30 -0.60 -1.96; La 1.23 -2.37 1.35; O 1.91 2.21 0.88; La 0.83 1.17 2.70; O -0.84 2.48 1.59; La 2.85 0.80 -0.87; La -2.67 1.53 0.42; O 2.19 -2.18 -0.85; O 2.77 -0.58 1.58; O 1.38 2.31 -1.94; La 0.35 -2.16 -2.56; O -1.54 2.65 -1.43; O 0.25 -1.05 3.25; O -0.81 -3.29 -0.68; La -2.85 -1.91 -0.75; La 0.34 3.54 -0.30; La -0.37 1.28 -3.33; O 1.99 -0.37 -3.24"}}, "barrier_to_diffusion_eV": {"r²SCAN+rVV10": 1.94, "rev-vdW-DF2": 1.81, "PBE0-D3(BJ)": 2.0, "r²SCAN": 1.93}}, "cell 3": {"search": "The potential tried 70 windows and relaxed 148 hops among 131 sites, in 81,381 force calls. The path repeats after 12.0 Å. DFT was run at 5 of its 16 tops, and at 10 of rival paths.", "highest_top": {"energy_above_the_free_gas_eV": {"r²SCAN+rVV10": 2.55, "rev-vdW-DF2": 2.54, "PBE0-D3(BJ)": 2.86, "r²SCAN": 2.89}, "r²SCAN+rVV10": {"it_is": "a converged saddle", "zero-point_energy_above_the_free_gas's_eV": 0.06, "gas's_wavenumbers_per_cm": [200, 270, 320, 370, 2240], "gas's_bonds_Å": [1.131], "nearest_contacts_Å": "N···O 2.36, N···O 2.54, N···O 2.59, N···La 2.61, N···La 2.76, N···La 2.79", "gas's_Bader_charge": -0.26, "from_its_centre_to_the_untouched_film's_nearest_atom_Å": 0.83, "film's_largest_move_Å": "O 2.02", "film's_strain_energy_eV": 1.53, "film's_bonds_changed": {"broken": {"La–O": 6}, "made": {"La–O": 6}}, "gas's_atoms_from_its_centre_Å": "N -0.49 -0.22 -0.19; N 0.49 0.22 0.19", "film's_atoms_within_4_Å_of_that_centre": "O 1.23 -1.57 -1.57; O -0.11 1.62 1.99; O 0.91 -1.93 1.49; La -1.76 2.05 0.10; La 0.22 0.16 -2.83; La -0.93 -0.67 2.72; La -0.50 -3.01 -0.30; O -1.90 1.28 -2.15; O -2.87 0.31 1.27; O 1.82 1.57 -2.07; La 2.89 -1.35 0.03; O -2.01 -2.55 1.73; O 3.53 0.56 1.45"}}, "barrier_to_diffusion_eV": {"r²SCAN+rVV10": 2.3, "rev-vdW-DF2": 2.19, "PBE0-D3(BJ)": 2.53, "r²SCAN": 2.32}, "the_step_across_that_top_in_r²SCAN+rVV10": {"gas's_move_Å": 3.6, "film's_largest_move_Å": 0.5, "smallest_ring_found_that_the_gas_passes_through": "La₄O₄", "top_above_the_minima_on_its_two_sides,_at_the_relaxations'_settings_eV": [0.16, 0.89]}}, "cell 4": {"search": "The potential tried 78 windows and relaxed 163 hops among 124 sites, in 79,997 force calls. The path repeats after 16.8 Å. DFT was run at 4 of its 22 tops, and at 1 of rival paths. It found a dip beside the highest, and so searched on beyond that.", "highest_top": {"energy_above_the_free_gas_eV": {"r²SCAN+rVV10": 2.28, "rev-vdW-DF2": 2.27, "PBE0-D3(BJ)": 2.37, "r²SCAN": 2.59}, "r²SCAN+rVV10": {"it_is": "a converged saddle", "zero-point_energy_above_the_free_gas's_eV": 0.06, "gas's_wavenumbers_per_cm": [190, 260, 290, 400, 2280], "gas's_bonds_Å": [1.128], "nearest_contacts_Å": "N···O 2.32, N···O 2.38, N···O 2.67, N···La 2.68, N···O 2.71, N···La 2.86", "gas's_Bader_charge": -0.27, "from_its_centre_to_the_untouched_film's_nearest_atom_Å": 1.44, "film's_largest_move_Å": "O 1.43", "film's_strain_energy_eV": 1.58, "film's_bonds_changed": {"broken": {"La–O": 3}, "made": {"La–O": 3}}, "gas's_atoms_from_its_centre_Å": "N 0.04 0.56 -0.03; N -0.04 -0.56 0.03", "film's_atoms_within_4_Å_of_that_centre": "O -2.10 1.27 0.53; O 2.17 -1.43 0.24; La 2.69 0.75 -0.42; O -1.69 -1.60 -1.79; O -1.26 -1.33 2.32; O 1.47 0.62 -2.51; La -2.18 1.21 -1.71; La -2.46 -2.05 0.41; La 0.94 -2.34 2.08; La 0.08 -1.06 -3.25; La -0.36 3.46 0.32; La -1.99 1.01 2.77; O 2.38 2.17 1.62; O 1.79 3.20 -0.92; O -0.90 3.17 -2.05"}}, "barrier_to_diffusion_eV": {"r²SCAN+rVV10": 1.97, "rev-vdW-DF2": 1.88, "PBE0-D3(BJ)": 1.78, "r²SCAN": 1.93}, "the_step_across_that_top_in_r²SCAN+rVV10": {"gas's_move_Å": 1.2, "film's_largest_move_Å": 1.8, "smallest_ring_found_that_the_gas_passes_through": "La₅O₅", "top_above_the_minima_on_its_two_sides,_at_the_relaxations'_settings_eV": [0.07, 0.99]}}, "cell 5": {"search": "The potential tried 71 windows and relaxed 117 hops among 109 sites, in 71,040 force calls. The path repeats after 12.3 Å. DFT was run at 5 of its 21 tops, and at 4 of rival paths.", "highest_top": {"energy_above_the_free_gas_eV": {"r²SCAN+rVV10": 2.32, "rev-vdW-DF2": 2.31, "PBE0-D3(BJ)": 2.43, "r²SCAN": 2.62}, "r²SCAN+rVV10": {"it_is": "the highest of a few structures that were relaxed across the path, as no saddle converged near the proposed one", "zero-point_energy_above_the_free_gas's_eV": 0.06, "gas's_wavenumbers_per_cm": [250, 310, 370, 380, 2230], "gas's_bonds_Å": [1.133], "nearest_contacts_Å": "N···O 2.37, N···O 2.40, N···O 2.57, N···La 2.61, N···La 2.63, N···La 2.64", "gas's_Bader_charge": -0.32, "from_its_centre_to_the_untouched_film's_nearest_atom_Å": 1.6, "film's_largest_move_Å": "La 0.99", "film's_strain_energy_eV": 1.22, "film's_bonds_changed": {"broken": {"La–O": 4}, "made": {"La–O": 4}}, "gas's_atoms_from_its_centre_Å": "N -0.02 -0.32 -0.46; N 0.02 0.32 0.46", "film's_atoms_within_4_Å_of_that_centre": "O -1.32 -1.12 1.79; O 2.11 0.13 -1.49; La 0.60 2.12 -1.37; La 1.16 -1.51 1.98; O 0.80 -2.71 0.03; La -2.42 0.92 1.17; O -1.59 2.67 -0.26; La 0.94 -1.85 -2.46; O 2.99 -0.19 1.49; La -1.62 -3.13 0.15; O -1.82 -2.32 -2.06; O 1.67 3.25 0.26; O -0.72 1.79 -3.21; O -3.92 -0.33 -0.03"}}, "barrier_to_diffusion_eV": {"r²SCAN+rVV10": 2.29, "rev-vdW-DF2": 2.21, "PBE0-D3(BJ)": 1.99, "r²SCAN": 2.23}, "the_step_across_that_top_in_r²SCAN+rVV10": {"gas's_move_Å": 4.6, "film's_largest_move_Å": 0.6, "smallest_ring_found_that_the_gas_passes_through": "La₄O₄", "top_above_the_minima_on_its_two_sides,_at_the_relaxations'_settings_eV": [1.51, 1.92]}}}, "notes_on_the_results": {"doubts": ["Across cell 1's highest top the gas's centre moves only 0.0 Å, so there it only turns or shifts, and a lower path may avoid that.", "At cell 1's highest top, no saddle was accepted, and the energy was still rising along the proposed direction, so that value could be too low or too high.", "The search in cell 1 stopped at its limit, so a lower path is more likely to have been missed there.", "In cell 1, 1 of r²SCAN+rVV10's relaxations to a site didn't converge, so a lower site may have been missed.", "The relaxations from the two sides of cell 2's highest top ended in about the same place, so DFT hasn't shown what it joins.", "At cell 2's highest top, the gas has taken 0.3 of an electron, so it's partly an ion, which semilocal functionals tend to favour.", "In cell 2, r²SCAN+rVV10 confirmed no saddle at 1 of the path's tops, and slid well aside and below the proposal there, so the value may be too low.", "The search in cell 2 stopped at its limit, so a lower path is more likely to have been missed there.", "At cell 3's highest top, the film's relaxation with the gas taken out failed, so that energy may include a settling of the film's own.", "In cell 3, r²SCAN+rVV10 confirmed no saddle at 1 of the path's tops, and slid well aside and below the proposal there, so the value may be too low.", "The search in cell 3 stopped at its limit, so a lower path is more likely to have been missed there.", "In cell 3, 1 of r²SCAN+rVV10's relaxations to a site didn't converge, so a lower site may have been missed.", "The search in cell 4 stopped at its limit, so a lower path is more likely to have been missed there.", "At cell 5's highest top, the relaxation stopped at its limit, with forces of up to 0.09 eV/Å.", "At cell 5's highest top, the gas has taken 0.3 of an electron, so it's partly an ion, which semilocal functionals tend to favour.", "The search in cell 5 stopped at its limit, so a lower path is more likely to have been missed there.", "At cell 5's lowest site, the film's relaxation with the gas taken out failed, so that energy may include a settling of the film's own.", "In cell 5, 1 of r²SCAN+rVV10's relaxations to a site didn't converge, so a lower site may have been missed."]}, "run_times": ["r²SCAN+rVV10 relaxation and vibrations of the free gas, in VASP (2 atoms): 443 s on 16 vCPUs (Intel Xeon).", "single points in r²SCAN+rVV10, then rev-vdW-DF2, then r²SCAN, then PBE0-D3(BJ), in VASP, 16 runs (2 to 107 atoms): 156 to 14,137 s each on 16 vCPUs (AMD EPYC, Intel Xeon).", "r²SCAN+rVV10 relaxation of the film alone, in VASP, 13 runs (105 atoms): 457 to 11,728 s each on 16 vCPUs (AMD EPYC, Intel Xeon).", "the search for sites and paths with the learned potential PET-MAD-S 1.6, 5 runs (107 atoms): 7,490 to 10,902 s each on 16 vCPUs (AMD EPYC, Intel Xeon).", "r²SCAN+rVV10 relaxation of the gas at a site, in VASP, 15 runs (107 atoms): 1,058 to 11,791 s each on 16 vCPUs (AMD EPYC, Intel Xeon).", "a relaxation of the gas at a site, in VASP, with no result as it passed its time limit, 2 runs: 21,604 s each on 16 vCPUs (Intel Xeon).", "r²SCAN+rVV10 relaxation of the gas at a site, in VASP, 2 runs (107 atoms): 6,066 to 7,574 s each on 32 vCPUs (AMD EPYC, Intel Xeon).", "r²SCAN+rVV10 search for the saddle at a top, in VASP, 48 runs (107 atoms): 1,343 to 19,575 s each on 16 vCPUs (AMD EPYC, Intel Xeon).", "r²SCAN+rVV10 relaxations from both sides of the highest top, in VASP, 5 runs (107 atoms): 6,772 to 20,743 s each on 16 vCPUs (AMD EPYC, Intel Xeon).", "single points in r²SCAN+rVV10, in VASP, 10 runs (105 atoms): 981 to 1,950 s each on 16 vCPUs (AMD EPYC, Intel Xeon).", "r²SCAN+rVV10 vibrations of the gas in the held film, in VASP, 10 runs (107 atoms): 2,101 to 5,314 s each on 16 vCPUs (AMD EPYC, Intel Xeon).", "a search for the saddle at a top, in VASP, with no result as it passed its time limit, 2 runs: 28,804 s each on 16 vCPUs (Intel Xeon).", "r²SCAN+rVV10 search for the saddle at a top, in VASP, 2 runs (107 atoms): 10,187 to 21,208 s each on 32 vCPUs (AMD EPYC, Intel Xeon).", "a relaxation of the film alone, in VASP, with no result as it passed its time limit: 21,604 s on 16 vCPUs (Intel Xeon).", "a relaxation of the film alone, in VASP, with no result: 15,682 s on 32 vCPUs (AMD EPYC).", "a relaxation of the film alone, in VASP, with no result: 8,485 s on 16 vCPUs (Intel Xeon)."]}